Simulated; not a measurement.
{"formula": "ScPd2", "space_group": "Pnma", "property": "optical response and colour of a metal", "method": {"name": "r²SCAN", "program": "dft", "known_error": "In our tests on 21 metals, its reflectance near 633 nm missed the measured one by 4 percentage points in the median, but by 19 to 28 in copper, TiN and AuAl₂, and in an earlier test by 38 in VN."}, "notes": ["The spectrum is that of independent particles, without local fields or spin–orbit coupling. The free electrons' damping isn't calculated, but taken as 0.1 eV. The transitions between bands are smeared by 0.1 eV, and their lifetimes, which would smooth peaks and dips, are left out.", "A reflectance is a flat surface's at normal incidence, and the colour is that of its mirror reflection in daylight. They and ε are means over polarisations. The film is free-standing and has that mean ε, and the sunlight is AM1.5G. The sphere is far smaller than the wavelength, and a value for a range is a mean over photon energy. The dip is the lowest clear local minimum from 390 to 750 nm, and its place is only rough.", "The lowest plasmon is taken as the first energy at which ε₁ rises through zero with an ε₂ under 2, or under 5 if that zero is sharp. The strongest peak of energy loss can lie far higher. Over 8 eV ε₁ often grazes zero, so the plasmon can be many eV wide, and another zero could have counted. Its energy hasn't been tested against measurement."], "structure": {"cell": {"a": 5.571, "b": 4.131, "c": 8.535}, "sites": [["Sc", "4c", 0.1642, 0.25, 0.109], ["Pd", "4c", 0.0912, 0.25, 0.766], ["Pd", "4c", 0.1511, 0.25, 0.4298]], "relaxed_in": "r²SCAN", "starting_structure": "a calculated one from the Alexandria database"}, "values": {"unscreened_plasma_energy_of_free_electrons_eV": 3.76, "least_unscreened_plasma_energy_over_polarisations_eV": 3.65, "polarisation_of_plasmon_and_onset": "none, as they are those of the mean ε", "lowest_plasmon_eV": 9.84, "interband_onset_eV": null, "reflectance_percent": {"450 nm": 44, "550 nm": 47, "633 nm": 49, "650 nm": 49}, "permittivity_at_633_nm": {"ε1": 3.2, "ε2": 17}, "dip_in_reflectance": {"wavelength_nm": 430, "reflectance_percent": 43}, "interband_ε2": {"0.5 eV": 46, "0.75 eV": 35, "1 eV": 21, "1.25 eV": 25, "1.5 eV": 23, "2 eV": 17, "3 eV": 15, "5 eV": 11}, "colour_CIELAB": {"L*": 74, "a*": 1, "b*": 3, "C*": 3}, "sunlight_absorbed_by_an_opaque_piece_percent": 47, "daylight_through_a_10_nm_film_percent": 28, "width_of_hyperbolic_range_eV": 0.0, "absorption_of_a_small_sphere_in_water_um2_per_um3": {"400 to 700 nm": 14, "700 to 1350 nm": 5.9}, "mean_interband_ε2_from_800_to_2500_nm": 28}, "ground_state": {"method": "r²SCAN", "program": "dft", "energy_above_hull_meV_per_atom": 1, "magnetic_order": "none"}, "notes_on_the_results": {"notes": ["The free electrons' plasma energy is 3.76 eV (3.7 along a, 3.9 along b and 3.7 along c). The mean ε₁ first rises through zero at 1.00 eV, but with an ε₂ of 23 that is too damped to count as a plasmon. The lowest zero that is sharp, or has little loss, is the plasmon at 9.84 eV.", "The mean ε₂ of the transitions between bands is already over 1 at 0.3 eV, the lowest energy that is looked at, so no onset is given. A clear window, in which it stays under 1 just above the plasmon, is looked for only where the plasmon lies under 5 eV.", "At 633 nm, by axis, ε is 5.3 + 16i along a, −0.24 + 19i along b and 4.6 + 17i along c. Depending on the polarisation, it reflects 45% along a, 53% along b and 48% along c, a contrast of 8 points.", "The absorption of a small sphere of it in water has no strong, clear peak between 0.5 and 5 eV, but rises to 50 μm² per μm³ by 5 eV. The sphere's plasmon needs ε₁ near −3.5 and a small ε₂.", "From 3.29 eV to 3.93 eV, ε₁ is negative for one polarisation and positive for another, and that is the widest of several such stretches. But to count as hyperbolic it has to be larger in size than ε₂ in both, and no such range is 0.05 eV wide. Within that stretch it comes nearest at 3.56 eV, where ε is −0.99 + 14i along a, 2.3 + 17i along b and 1.8 + 15i along c."]}, "run_times": {"this_property": ["r²SCAN single point with independent-particle optics (12 atoms, 320 k-points, 160-point k-mesh for the optics, 215 bands, k·p interpolation between the k-points): 2.5 min on 4 vCPUs (AMD EPYC)."]}}